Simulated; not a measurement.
{"series": "Core levels after adsorption of H2S and the thiols, RSH, on amorphous HfO₂ with 6.7 OH per nm²", "what_changes": "the group R", "about": "These values are gathered from the members' own records, and the series may have further members that aren't given here. A pair of members is compared in the methods that have both. The methods disagree on it if two put it in opposite orders, each by more than any stated margin, and it's otherwise too close to tell if one is within that margin. Signs are counted likewise. A percentage is null where the mean size is within the margin. Agreement between methods doesn't show that they're right.", "quantities": [{"quantity": "S 2p3/2 binding energy from the clean face's vacuum level, in eV", "methods_and_checks": ["Plane-wave PAW DFT in VASP 6.6.1, as the difference of total energies with and without a core hole, corrected on a surface for the hole's periodic images. Each functional takes the same structure, which r²SCAN+rVV10 in our DFT code relaxed, mostly from a learned potential's proposal. Each element's binding energies are tied to one measured line, so the functionals' agreement on their size shows little, and it's their changes between members that test them. The runs have a frozen core, and on our test molecules r²SCAN's 2p shifts of Al, Si, P and S were on average 6 to 7% larger than all-electron PySCF's, by up to 0.6 eV, and some metals' were off by as large a share or more. A small shift whose initial- and final-state parts nearly cancel can be off by a larger one. A member with unlike atoms of an element gives the sort that its note names. Unless the quantity names an element, that atom can be of another element from one member to the next, as the one that binds comes first. Outside metals each face has its own zero, its vacuum level, so a change of binding energy between faces includes that of their potentials, and spectra wouldn't show it as it stands. Members can differ in their site and coverage, and their own records have the known errors."], "members": [{"member": "H2S", "note": "2p3/2 of S in H2S, bonded to 2 H, and to Hf of the surface; its sort is unchecked against measurements", "r²SCAN": 168.8, "HSE06": 168.86, "PBEsol": 168.66}, {"member": "MeSH", "note": "2p3/2 of S in MeSH, bonded to H and C, and to Hf of the surface; its sort is unchecked against measurements", "r²SCAN": 168.47, "HSE06": 168.53, "PBEsol": 168.4}, {"member": "EtSH", "note": "2p3/2 of S in EtSH, bonded to H and C, and to Hf of the surface; its sort is unchecked against measurements", "r²SCAN": 168.31, "HSE06": 168.37, "PBEsol": 168.25}, {"member": "BuSH", "note": "2p3/2 of S in BuSH, bonded to H and C, and to Hf of the surface; its sort is unchecked against measurements", "r²SCAN": 168.19, "HSE06": 168.25, "PBEsol": 168.13}, {"member": "HexSH", "note": "2p3/2 of S in HexSH, bonded to H and C, and to Hf of the surface; its sort is unchecked against measurements", "r²SCAN": 168.08, "HSE06": 168.15, "PBEsol": 168.02}, {"member": "PhSH", "note": "2p3/2 of S in PhSH, bonded to H and C, and to Hf of the surface; its sort is unchecked against measurements", "r²SCAN": 168.73, "HSE06": 168.8, "PBEsol": 168.64}], "agreement": {"margin": 0.1, "all methods": {"on_each_member's_sign": {"agree": 6, "disagree": 0}, "on_each_pair's_order": {"agree": 13, "disagree": 0, "too_close_to_tell": 2}}, "HSE06 against r²SCAN": {"on_each_member's_sign": {"agree": 6, "disagree": 0}, "on_each_pair's_order": {"agree": 13, "disagree": 0, "too_close_to_tell": 2}, "mean_difference": 0.0633, "mean_absolute_difference_as_percent_of_the_mean_size": 0.0, "mean_absolute_difference_in_changes_between_members_as_percent_of_their_mean_size": 1.5}, "PBEsol against r²SCAN": {"on_each_member's_sign": {"agree": 6, "disagree": 0}, "on_each_pair's_order": {"agree": 14, "disagree": 0, "too_close_to_tell": 1}, "mean_difference": -0.08, "mean_absolute_difference_as_percent_of_the_mean_size": 0.0, "mean_absolute_difference_in_changes_between_members_as_percent_of_their_mean_size": 9.3}}}, {"quantity": "shift of the named atom's line from the free molecule's, in eV", "methods_and_checks": ["Plane-wave PAW DFT in VASP 6.6.1, as the difference of total energies with and without a core hole, corrected on a surface for the hole's periodic images. Each functional takes the same structure, which r²SCAN+rVV10 in our DFT code relaxed, mostly from a learned potential's proposal. Each element's binding energies are tied to one measured line, so the functionals' agreement on their size shows little, and it's their changes between members that test them. The runs have a frozen core, and on our test molecules r²SCAN's 2p shifts of Al, Si, P and S were on average 6 to 7% larger than all-electron PySCF's, by up to 0.6 eV, and some metals' were off by as large a share or more. A small shift whose initial- and final-state parts nearly cancel can be off by a larger one. A member with unlike atoms of an element gives the sort that its note names. Unless the quantity names an element, that atom can be of another element from one member to the next, as the one that binds comes first. Outside metals each face has its own zero, its vacuum level, so a change of binding energy between faces includes that of their potentials, and spectra wouldn't show it as it stands. Members can differ in their site and coverage, and their own records have the known errors."], "members": [{"member": "H2S", "note": "2p3/2 of S in H2S, bonded to 2 H, and to Hf of the surface; counted from free H2S's S bonded to 2 H; its sort is unchecked against measurements", "r²SCAN": -1.4, "HSE06": -1.34, "PBEsol": -1.54}, {"member": "MeSH", "note": "2p3/2 of S in MeSH, bonded to H and C, and to Hf of the surface; counted from free MeSH's S bonded to H and C; its sort is unchecked against measurements", "r²SCAN": -0.99, "HSE06": -0.94, "PBEsol": -1.11}, {"member": "EtSH", "note": "2p3/2 of S in EtSH, bonded to H and C, and to Hf of the surface; counted from free EtSH's S bonded to H and C; its sort is unchecked against measurements", "r²SCAN": -0.86, "HSE06": -0.82, "PBEsol": -0.97}, {"member": "BuSH", "note": "2p3/2 of S in BuSH, bonded to H and C, and to Hf of the surface; counted from free BuSH's S bonded to H and C; its sort is unchecked against measurements", "r²SCAN": -0.86, "HSE06": -0.82, "PBEsol": -0.96}, {"member": "PhSH", "note": "2p3/2 of S in PhSH, bonded to H and C, and to Hf of the surface; counted from free PhSH's S bonded to H and C; its sort is unchecked against measurements", "r²SCAN": -0.68, "HSE06": -0.63, "PBEsol": -0.79}], "agreement": {"margin": 0.1, "all methods": {"on_each_member's_sign": {"agree": 5, "disagree": 0}, "on_each_pair's_order": {"agree": 9, "disagree": 0, "too_close_to_tell": 1}}, "HSE06 against r²SCAN": {"on_each_member's_sign": {"agree": 5, "disagree": 0}, "on_each_pair's_order": {"agree": 9, "disagree": 0, "too_close_to_tell": 1}, "mean_difference": 0.048, "mean_absolute_difference_as_percent_of_the_mean_size": 5.0, "mean_absolute_difference_in_changes_between_members_as_percent_of_their_mean_size": 3.2}, "PBEsol against r²SCAN": {"on_each_member's_sign": {"agree": 5, "disagree": 0}, "on_each_pair's_order": {"agree": 9, "disagree": 0, "too_close_to_tell": 1}, "mean_difference": -0.116, "mean_absolute_difference_as_percent_of_the_mean_size": 12.1, "mean_absolute_difference_in_changes_between_members_as_percent_of_their_mean_size": 5.7}}}, {"quantity": "shift from the substrate's own line, of a surface atom that the species has changed, in eV", "methods_and_checks": ["Plane-wave PAW DFT in VASP 6.6.1, as the difference of total energies with and without a core hole, corrected on a surface for the hole's periodic images. Each functional takes the same structure, which r²SCAN+rVV10 in our DFT code relaxed, mostly from a learned potential's proposal. Each element's binding energies are tied to one measured line, so the functionals' agreement on their size shows little, and it's their changes between members that test them. The runs have a frozen core, and on our test molecules r²SCAN's 2p shifts of Al, Si, P and S were on average 6 to 7% larger than all-electron PySCF's, by up to 0.6 eV, and some metals' were off by as large a share or more. A small shift whose initial- and final-state parts nearly cancel can be off by a larger one. A member with unlike atoms of an element gives the sort that its note names. Unless the quantity names an element, that atom can be of another element from one member to the next, as the one that binds comes first. Outside metals each face has its own zero, its vacuum level, so a change of binding energy between faces includes that of their potentials, and spectra wouldn't show it as it stands. Members can differ in their site and coverage, and their own records have the known errors."], "members": [{"member": "H2S", "note": "4f7/2 of surface Hf bonded to 6 O, and to S of the species; its sort is unchecked against measurements", "r²SCAN": 0.25, "HSE06": 0.27, "PBEsol": 0.23}, {"member": "MeSH", "note": "4f7/2 of surface Hf bonded to 6 O, and to S of the species; its sort is unchecked against measurements", "r²SCAN": 0.21, "HSE06": 0.22, "PBEsol": 0.19}, {"member": "EtSH", "note": "4f7/2 of surface Hf bonded to 6 O, and to S of the species; its sort is unchecked against measurements", "r²SCAN": 0.21, "HSE06": 0.23, "PBEsol": 0.19}, {"member": "BuSH", "note": "4f7/2 of surface Hf bonded to 6 O, and to S of the species; its sort is unchecked against measurements", "r²SCAN": 0.2, "HSE06": 0.22, "PBEsol": 0.18}, {"member": "HexSH", "note": "4f7/2 of surface Hf bonded to 6 O, and to S of the species; its sort is unchecked against measurements", "r²SCAN": 0.18, "HSE06": 0.2, "PBEsol": 0.16}, {"member": "PhSH", "note": "4f7/2 of surface Hf bonded to 6 O, and to S of the species; its sort is unchecked against measurements", "r²SCAN": 0.24, "HSE06": 0.26, "PBEsol": 0.22}], "agreement": {"margin": 0.1, "all methods": {"on_each_member's_sign": {"agree": 6, "disagree": 0}, "on_each_pair's_order": {"agree": 0, "disagree": 0, "too_close_to_tell": 15}}, "HSE06 against r²SCAN": {"on_each_member's_sign": {"agree": 6, "disagree": 0}, "on_each_pair's_order": {"agree": 0, "disagree": 0, "too_close_to_tell": 15}, "mean_difference": 0.0183, "mean_absolute_difference_as_percent_of_the_mean_size": 8.5, "mean_absolute_difference_in_changes_between_members_as_percent_of_their_mean_size": null}, "PBEsol against r²SCAN": {"on_each_member's_sign": {"agree": 6, "disagree": 0}, "on_each_pair's_order": {"agree": 0, "disagree": 0, "too_close_to_tell": 15}, "mean_difference": -0.02, "mean_absolute_difference_as_percent_of_the_mean_size": 9.3, "mean_absolute_difference_in_changes_between_members_as_percent_of_their_mean_size": null}}}, {"quantity": "C 1s binding energy from the clean face's vacuum level, in eV", "methods_and_checks": ["Plane-wave PAW DFT in VASP 6.6.1, as the difference of total energies with and without a core hole, corrected on a surface for the hole's periodic images. Each functional takes the same structure, which r²SCAN+rVV10 in our DFT code relaxed, mostly from a learned potential's proposal. Each element's binding energies are tied to one measured line, so the functionals' agreement on their size shows little, and it's their changes between members that test them. The runs have a frozen core, and on our test molecules r²SCAN's 2p shifts of Al, Si, P and S were on average 6 to 7% larger than all-electron PySCF's, by up to 0.6 eV, and some metals' were off by as large a share or more. A small shift whose initial- and final-state parts nearly cancel can be off by a larger one. A member with unlike atoms of an element gives the sort that its note names. Unless the quantity names an element, that atom can be of another element from one member to the next, as the one that binds comes first. Outside metals each face has its own zero, its vacuum level, so a change of binding energy between faces includes that of their potentials, and spectra wouldn't show it as it stands. Members can differ in their site and coverage, and their own records have the known errors."], "members": [{"member": "MeSH", "note": "1s of C in MeSH, bonded to 3 H and S; its sort is unchecked against measurements", "r²SCAN": 290.39, "HSE06": 290.44, "PBEsol": 290.28}, {"member": "EtSH", "note": "1s of C in EtSH, bonded to 2 H, C and S; its sort is unchecked against measurements", "r²SCAN": 290.41, "HSE06": 290.47, "PBEsol": 290.33}, {"member": "BuSH", "note": "1s of C in BuSH, bonded to 2 H, C and S; its sort is unchecked against measurements", "r²SCAN": 290.21, "HSE06": 290.28, "PBEsol": 290.14}, {"member": "HexSH", "note": "1s of C in HexSH, bonded to 2 H, C and S; its sort is unchecked against measurements", "r²SCAN": 290.12, "HSE06": 290.19, "PBEsol": 290.05}, {"member": "PhSH", "note": "1s of C in PhSH, bonded to 2 C and S; its sort is unchecked against measurements", "r²SCAN": 290.49, "HSE06": 290.58, "PBEsol": 290.49}], "agreement": {"margin": 0.1, "all methods": {"on_each_member's_sign": {"agree": 5, "disagree": 0}, "on_each_pair's_order": {"agree": 6, "disagree": 0, "too_close_to_tell": 4}}, "HSE06 against r²SCAN": {"on_each_member's_sign": {"agree": 5, "disagree": 0}, "on_each_pair's_order": {"agree": 6, "disagree": 0, "too_close_to_tell": 4}, "mean_difference": 0.068, "mean_absolute_difference_as_percent_of_the_mean_size": 0.0, "mean_absolute_difference_in_changes_between_members_as_percent_of_their_mean_size": 9.6}, "PBEsol against r²SCAN": {"on_each_member's_sign": {"agree": 5, "disagree": 0}, "on_each_pair's_order": {"agree": 6, "disagree": 0, "too_close_to_tell": 4}, "mean_difference": -0.066, "mean_absolute_difference_as_percent_of_the_mean_size": 0.0, "mean_absolute_difference_in_changes_between_members_as_percent_of_their_mean_size": 24.5}}}]}